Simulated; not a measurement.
{"formula": "CaY3Ga2", "space_group": "Pmc2_1", "property": "relaxed structure and formation energy", "method": {"name": "r²SCAN", "program": "dft", "known_error": "On alloys and other crystals with few anions or none in our tests, it missed measured formation enthalpies by 0.05 eV per atom and volumes by 1.5% on average. Its competing phases and elements may have used any of our builds. Put on one zero, their energies agreed within 0.13 meV per atom in nine of ten, but about one magnetic run in fifty ended in another state."}, "notes": ["The hull is built from a list of measured and predicted phases of these elements, in the same method. Most of those were relaxed by a learned potential and then loosely by DFT, which in a few left the potential's cell as it was.", "In our tests the cohesive energies of 22 transition metals missed by 0.4 eV per atom on average, and a compound carries its elements' errors in proportion.", "The states at the Fermi level are averaged over about 0.1 eV.", "A label such as Y1 counts that element's sites, in the structure's order.", "The formation energy is relative to fcc Ca, hcp Y (ferromagnetic in r²SCAN, unlike the real metal; the moments lower that metal by about 40 meV per Y atom) and α-Ga.", "Our list of phases has no other structure of this formula, so none was compared."], "caution": "Some of these results are doubtful; see the notes after them.", "structure": {"cell": {"a": 5.09, "b": 9.077, "c": 6.771}, "sites": [["Ca", "2a", 0, 0.0441, 0], ["Y", "2a", 0, 0.3258, 0.3178], ["Y", "2b", 0.5, 0.1683, 0.7065], ["Y", "2b", 0.5, 0.4638, 0.0251], ["Ga", "2a", 0, 0.347, 0.7732], ["Ga", "2b", 0.5, 0.1618, 0.2541]], "relaxed_in": "r²SCAN", "before_relaxation": {"source": "a calculated one from the Alexandria database", "space_group": "Pmc2_1", "cell": {"a": 5.113, "b": 9.169, "c": 6.725}, "sites": [["Ca", "2a", 0, 0.0445, 0], ["Y", "2a", 0, 0.325, 0.3253], ["Y", "2b", 0.5, 0.1706, 0.7061], ["Y", "2b", 0.5, 0.4608, 0.0286], ["Ga", "2a", 0, 0.3498, 0.7843], ["Ga", "2b", 0.5, 0.1604, 0.2495]]}}, "values": {"formation_energy_eV_per_atom": -0.481, "energy_above_hull_meV_per_atom": 64, "cohesive_energy_eV_per_atom": 3.83, "band_gap_eV": 0.0, "states_at_fermi_level_per_eV_per_atom": 0.47, "unenhanced_sommerfeld_coefficient_mJ_per_K2_per_mol_of_atoms": 1.11, "density_g_per_cm3": 4.74, "volume_Å3_per_atom": 26.07, "magnetic_order": "antiferromagnetic", "kind_of_order_is_decided_in_this_method": false, "net_moment_μB_per_formula_unit": 0.0, "dimensions_of_bonding": 3, "is_polar": true, "nearest_neighbours_Å": {"Y–Ga": 2.98, "Ca–Ga": 3.15}, "neighbours": {"Ca": "5 Ga (1 at 3.15, 2 at 3.25 and 2 at 3.57 Å), 6 Y at 3.34 to 3.58 Å and 2 Ca at 3.48 Å", "Y1": "5 Ga (3 at 2.98, 1 at 3.09 and 1 at 3.69 Å), 2 Ca at 3.34 and 3.58 Å and 4 Y (2 at 3.46 and 2 at 3.48 Å)", "Y2": "5 Ga (4 at 3.01 to 3.06 and 1 at 3.71 Å), 4 Ca (2 at 3.42 and 2 at 3.49 Å) and 2 Y at 3.44 and 3.56 Å", "Y3": "5 Ga (1 at 3.15, 2 at 3.24 and 2 at 3.50 Å) and 8 Y at 3.44 to 3.56 Å", "Ga1": "9 Y at 2.98 to 3.69 Å and 1 Ca at 3.15 Å", "Ga2": "6 Y (5 at 2.98 to 3.15 and 1 at 3.71 Å) and 4 Ca (2 at 3.25 and 2 at 3.57 Å)"}, "lowest_mixture_of_other_formulas": [{"formula": "Y3Ga2", "space_group": "I4/mcm", "share_of_atoms": 0.833, "formation_energy_eV_per_atom": -0.653, "structure_is_from": "the Materials Project"}, {"formula": "Ca", "share_of_atoms": 0.167}], "energy_above_that_mixture_meV_per_atom": 64}, "notes_on_the_results": {"notes": ["DFT reaches this structure both by itself and after a learned potential has taken the relaxation's first steps. No distortion of lower symmetry was looked for, except any that an order of spins or orbitals brings, so the crystal may be unstable against one.", "The magnetic order is undecided, since the lowest states are too close to rank with confidence. DFT often gives a metal weak moments that the real one lacks, so this one's may not be real.", "In its magnetic order, a distortion strains the crystal by up to 0.2% and shifts atoms by up to 0.03 Å, which is averaged out in the structure that is given."]}, "run_times": {"relaxation_and_ground_state": ["The learned potential PET-MAD, first guess at the structure, which DFT may not use (12 atoms): 13 s on 4 vCPUs (AMD EPYC).", "r²SCAN single point, 6 runs (12 atoms): from 13 s (96 k-points, light settings) to 48 s (120 k-points, spin-polarised, light settings) on 4 vCPUs (AMD EPYC), summing to 3.8 min.", "r²SCAN single point, 16 runs (spin-polarised): from 16 s (12 atoms, 128 k-points, light settings) to 2.0 min (24 atoms, 75 k-points, light settings) on 16 vCPUs (AMD EPYC), summing to 13 min.", "r²SCAN relaxation, 6 runs (spin-polarised): from 22 s (12 atoms, 48 k-points, 4 steps) to 1.8 min (24 atoms, 72 k-points, 5 steps) on 16 vCPUs (AMD EPYC), summing to 6.5 min.", "r²SCAN single point with band energies (24 atoms, 150 k-points, bands at 136 k-points, spin-polarised): 3.8 min on 16 vCPUs (AMD EPYC).", "Together these used 6.5 vCPU-hours."]}}